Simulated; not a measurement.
{"formula": "NaCaVO4", "space_group": "Cmcm", "property": "spin–orbit splittings at the band edges", "method": {"name": "r²SCAN with spin–orbit coupling", "program": "dft", "known_error": "In our tests on 11 semiconductors with no atom heavier than tellurium, r²SCAN's split-off energies were typically 5% under the measured ones (in Carrier and Wei, arXiv:cond-mat/0403409), while its gaps are usually too narrow, and its spin splittings have had only one test against measurement (Sakano et al., arXiv:1205.3005)."}, "notes": ["The bands, and so the gap, were made self-consistent with spin–orbit coupling, with no atom moved.", "The crystal has an inversion, which with time reversal keeps every level twofold, so no band's spins are split.", "Coordinates of k are in the reciprocal axes of the conventional cell.", "The remaining notes are on the crystal's structure and ground state.", "In a chromate or an alkali metal's vanadate, the gap in r²SCAN can be too wide, as four were by 15 to 23% in our tests."], "caution": "The crystal's structure or ground state is in some doubt; see the notes after the results.", "structure": {"cell": {"a": 5.876, "b": 9.262, "c": 7.119}, "sites": [["Na", "4c", 0, 0.3204, 0.25], ["Ca", "4a", 0, 0, 0], ["V", "4c", 0, 0.6472, 0.25], ["O", "8f", 0, 0.2469, 0.5576], ["O", "8g", 0.2396, 0.5367, 0.25]], "relaxed_in": "r²SCAN", "starting_structure": "a calculated one from the Materials Project"}, "values": {"r²SCAN_gap_without_the_coupling_eV": 4.09, "r²SCAN_gap_with_the_coupling_eV": 4.08, "valence_top_at": "near k = (0, 0, 0.42)", "conduction_bottom_at": "Γ", "valence_spin_splitting_meV": 0, "valence_spin_splitting_coefficient_α_eV_Å": 0, "conduction_spin_splitting_meV": 0, "conduction_spin_splitting_coefficient_α_eV_Å": 0}, "ground_state": {"method": "r²SCAN", "program": "dft", "energy_above_hull_meV_per_atom": 13, "magnetic_order": "none"}, "notes_on_the_results": {"notes": ["Without the coupling, the conduction edge at Γ has three levels within 239 meV. With it, the second pair of levels there lies 155 meV higher than the first, and the third 239 meV higher. The closest fit to one threefold level has a split-off energy of under 1 meV. That doesn't count as a value, since unrelated levels can fit so small an energy by chance.", "Without the coupling, the valence edge isn't a threefold level that lies clear of the other bands, so it gets no split-off energy.", "The remaining notes are on the crystal's structure and ground state.", "The crystal lies 13 meV per atom above another structure of this formula, one built by analogy with a form of NaCaAsO₄, in space group Pnma."]}, "run_times": {"this_property": ["r²SCAN+SOC single point with band energies (14 atoms, 48 k-points, with a search for the band edges over many further k-points): 11 s on 16 vCPUs (AMD EPYC)."]}}